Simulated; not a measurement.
{"formula": "K2CuAs", "space_group": "Cmcm", "property": "Bader charges", "method": {"name": "r²SCAN+rVV10, with Bader's analysis of the density", "program": "our DFT code", "known_error": "In our tests on over 100 crystals, our DFT code's and VASP's mean charges of an element differed by 0.01 e in the median, and by about 0.3 e at most, in perchlorates, where our DFT code's match a calculation with all the electrons."}, "notes": ["A Bader charge is not an oxidation state: in a salt it's usually smaller, and in an alloy it also counts how the atoms share the space.", "Our own script averages the atoms' charges, and gives any maximum of the density on a bond between two like atoms of a non-metal or metalloid to those atoms.", "The remaining notes are on the crystal's structure and ground state.", "The gap in r²SCAN+rVV10 is typically 20 to 30% too narrow, by our tests."], "values": {"mean_charges_e": {"K": 0.74, "Cu": -0.16, "As": -1.32}, "mean_basin_volumes_Å3": {"K": 22.5, "Cu": 24.4, "As": 39.0}}, "structure": {"cell": {"a": 9.944, "b": 7.527, "c": 5.786}, "sites": [["K", "8g", 0.169, 0.3544, 0.25], ["Cu", "4a", 0, 0, 0], ["As", "4c", 0, 0.7589, 0.25]], "relaxed_in": "r²SCAN+rVV10", "starting_structure": "a calculated one from the Materials Project"}, "ground_state": {"method": "r²SCAN+rVV10", "program": "our DFT code", "energy_above_hull_meV_per_atom": 0, "magnetic_order": "none"}, "run_times": {"this_property": ["Our DFT code, r²SCAN+rVV10 single point with Bader charges (8 atoms, 180 k-points): 20 s on 4 vCPUs (AMD EPYC)."]}}